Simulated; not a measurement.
{"formula": "Nb6C3N", "space_group": "R3", "property": "electric field gradients and quadrupole couplings", "method": {"name": "r²SCAN", "program": "dft", "known_error": "In our tests on 74 crystals, 83 quadrupole couplings of various elements lay typically 10% from the measured ones, and within 25% four times in five, though small ones can be far off."}, "notes": ["The gradients are for atoms at rest. Vzz is the tensor's principal value of largest size. A coupling is the size of eQVzz/h, for the isotope's tabulated quadrupole moment Q (Stone, IAEA, INDC(NDS)-0833, 2021). A site's number counts its element's sites in the structure's order."], "caution": "Some of these results are doubtful; see the notes after them.", "structure": {"cell": {"a": 5.427, "c": 15.123}, "sites": [["Nb", "9b", 0.0016, 0.3262, 0], ["Nb", "9b", 0.002, 0.6771, 0.4999], ["C", "3a", 0, 0, 0.091], ["C", "3a", 0, 0, 0.5909], ["C", "3a", 0, 0, 0.9093], ["N", "3a", 0, 0, 0.4084]], "relaxed_in": "r²SCAN", "starting_structure": "a calculated one from the Alexandria database"}, "values": {"sites": {"Nb1": {"Vzz_1e21_V_per_m2": 6.64, "asymmetry": 0.76, "Vzz_axis": "at 80° to its shortest bond (to N)", "isotope": "93Nb", "quadrupole_coupling_size_MHz": 51.4, "highest_NQR_line_MHz": 8.16}, "Nb2": {"Vzz_1e21_V_per_m2": 8.26, "asymmetry": 0.94, "Vzz_axis": "at 85° to its shortest bond (to C)", "isotope": "93Nb", "quadrupole_coupling_size_MHz": 63.9, "highest_NQR_line_MHz": 9.86}, "C1": {"Vzz_1e21_V_per_m2": 0.24, "asymmetry": 0.0}, "C2": {"Vzz_1e21_V_per_m2": 0.19, "asymmetry": 0.0}, "C3": {"Vzz_1e21_V_per_m2": 0.34, "asymmetry": 0.0}, "N": {"Vzz_1e21_V_per_m2": 0.2, "asymmetry": 0.0, "isotope": "14N", "quadrupole_coupling_size_MHz": 0.1, "highest_NQR_line_MHz": 0.075}}}, "ground_state": {"method": "r²SCAN", "program": "dft", "energy_above_hull_meV_per_atom": 42, "magnetic_order": "none"}, "notes_on_the_results": {"notes": ["By Löwdin's projections, Nb1's d orbitals hold 4.06 electrons, and dxy + dx²−y² − (dxz + dyz)/2 − dz² is −0.15, with z along the axis of Vzz; Nb2's d orbitals hold 4.06 electrons, and dxy + dx²−y² − (dxz + dyz)/2 − dz² is −0.06, with z along the axis of Vzz. These counts move charge from anions to cations, so they compare only between sites with like neighbours, and to about 0.03 electron. A positive imbalance makes Vzz more positive, but uneven p orbitals, which aren't counted, often outweigh it.", "At C1, C2, C3 and N, a coarser mesh of k-points may change the gradient by up to a quarter, or by 0.04 × 10²¹ V/m² where it is small.", "Where the asymmetry is near 1, Vzz's sign and axis say little."]}, "run_times": {"this_property": ["r²SCAN single point with electric field gradients, 2 runs (10 atoms): 21 s (12×12×12 k-mesh) and 27 s (15×15×15 k-mesh) on 16 vCPUs (Intel Xeon).", "r²SCAN single point (10 atoms, 9×9×9 k-mesh): 22 s on 16 vCPUs (Intel Xeon).", "Together these used 19 vCPU-minutes."]}}